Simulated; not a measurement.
{"formula": "Rb3Ag2CrBr9", "space_group": "P-3m1", "property": "relaxed structure and formation energy", "method": {"name": "r²SCAN+U+rVV10 (U = 1 eV on Cr)", "program": "dft", "known_error": "On oxides and halides with a U in our tests, it missed measured formation enthalpies by 0.03 eV per atom and volumes by 2% on average. Its competing phases and elements may have used any of our builds. Put on one zero, their energies agreed within 0.13 meV per atom in nine of ten, but about one magnetic run in fifty ended in another state."}, "notes": ["A learned potential took the relaxation's first steps, and DFT finished it. No distortion of lower symmetry was looked for, except any that an order of spins or orbitals brings, so the crystal may be unstable against one.", "The hull is built from a list of measured and predicted phases of these elements, in the same method. Most of those were relaxed by a learned potential and then loosely by DFT, which in a few left the potential's cell as it was.", "The energies of the metals with a U, and of O₂, F₂ and Cl₂, each have a shift that is fitted to measured formation enthalpies.", "The states at the Fermi level are averaged over about 0.1 eV.", "A label such as Rb1 counts that element's sites, in the structure's order.", "The formation energy is relative to bcc Rb, fcc Ag, Cr's fitted energy and solid Br₂.", "Our list of phases has no other structure of this formula, so none was compared.", "r²SCAN+U+rVV10 can choose the wrong magnetic order, or give one to a crystal that really has none."], "caution": "Some of these results are doubtful; see the notes after them.", "structure": {"cell": {"a": 7.492, "c": 9.243}, "sites": [["Rb", "1a", 0, 0, 0], ["Rb", "2d", "1/3", "2/3", 0.3292], ["Ag", "2d", "1/3", "2/3", 0.8326], ["Cr", "1b", 0, 0, 0.5], ["Br", "3e", 0.5, 0, 0], ["Br", "6i", 0.1594, 0.8406, 0.6574]], "relaxed_in": "r²SCAN+U+rVV10 (U = 1 eV on Cr)", "before_relaxation": {"source": "a calculated one from the Alexandria database", "space_group": "P-3m1", "cell": {"a": 7.633, "c": 9.432}, "sites": [["Rb", "1a", 0, 0, 0], ["Rb", "2d", "1/3", "2/3", 0.3295], ["Ag", "2d", "1/3", "2/3", 0.8328], ["Cr", "1b", 0, 0, 0.5], ["Br", "3e", 0.5, 0, 0], ["Br", "6i", 0.158, 0.842, 0.6553]]}}, "values": {"formation_energy_eV_per_atom": -1.198, "energy_above_hull_meV_per_atom": 25, "band_gap_eV": 0.0, "states_at_fermi_level_per_eV_per_atom": 0.16, "unenhanced_sommerfeld_coefficient_mJ_per_K2_per_mol_of_atoms": 0.37, "density_g_per_cm3": 4.59, "volume_Å3_per_atom": 29.96, "magnetic_order": "ferromagnetic", "kind_of_order_is_decided_in_this_method": true, "net_moment_μB_per_formula_unit": 3.99, "dimensions_of_bonding": 3, "is_polar": false, "nearest_neighbours_Å": {"Cr–Br": 2.53, "Ag–Br": 2.66, "Rb–Br": 3.73}, "neighbours": {"Rb1": "12 Br (6 at 3.75 and 6 at 3.78 Å) [RbBr₁₂ cuboctahedron]", "Rb2": "12 Br (3 at 3.73, 6 at 3.75 and 3 at 3.78 Å) [RbBr₁₂ cuboctahedron]", "Ag": "6 Br (3 at 2.66 and 3 at 2.78 Å) [AgBr₆ octahedron]", "Cr": "6 Br at 2.53 Å [CrBr₆ octahedron]", "Br1": "2 Ag at 2.66 Å (180° apart) and 4 Rb (2 at 3.73 and 2 at 3.75 Å)", "Br2": "1 Cr at 2.53 Å, 1 Ag at 2.78 Å (Cr–Br–Ag 179°) and 4 Rb (2 at 3.75 and 2 at 3.78 Å)"}, "lowest_mixture_of_other_formulas": [{"formula": "Rb3Cr2Br9", "space_group": "P6_3/mmc", "share_of_atoms": 0.467, "formation_energy_eV_per_atom": -1.465, "structure_is_by_analogy": true}, {"formula": "RbAgBr3", "space_group": "P4mm", "share_of_atoms": 0.333, "formation_energy_eV_per_atom": -1.043, "structure_is_from": "the Materials Project"}, {"formula": "AgBr", "space_group": "Fm-3m", "share_of_atoms": 0.1, "formation_energy_eV_per_atom": -0.436, "structure_is_from": "the Materials Project"}, {"formula": "Rb2AgBr3", "space_group": "Pnma", "share_of_atoms": 0.1, "formation_energy_eV_per_atom": -1.481, "structure_is_from": "the Materials Project"}], "energy_above_that_mixture_meV_per_atom": 25}, "notes_on_the_results": {"notes": ["Through its 6 Br, Ag shares corners with 3 Ag (Ag–Br–Ag 180°) and 3 Cr. Through its 6 Br, Cr shares corners with 6 Ag. That count leaves out Rb.", "The Cr ions lie on a symmetry axis and, by a rough count from the net moment, may have their d level partly filled. Uniform strains that split it led to no clearly lower state, but no run started from a Jahn–Teller distortion that alternates from ion to ion. So r²SCAN+U+rVV10 could have missed a gap that needs such a distortion, or an order of the orbitals or charges.", "Occupations of the d shells' natural orbitals, out of 1 for each spin, with U = 1 eV on Cr: Cr, majority 0.99 × 3, 0.46 × 2 and minority 0.23 × 2, 0.07 × 3.", "The electrons with a U may settle in several states, and this is the lowest that a search found in this cell.", "Its Fermi level lies about 0.2 eV below a gap of about 0.6 eV, with 1 hole between them for every 15 atoms.", "The crystal comes out as a metal with its U, which suits insulators: a U favours moments, and an order of charges or orbitals that would open a gap can be missed."]}, "run_times": {"relaxation_and_ground_state": ["The learned potential PET-OMat, first guess at the structure, which DFT may not use (15 atoms): 10 s on 4 vCPUs (Intel Xeon).", "r²SCAN+U+rVV10 single point, 12 runs (15 atoms, 18 k-points, spin-polarised): from 22 s to 50 s (both of those: light settings) on 4 vCPUs (Intel Xeon), summing to 7.6 min.", "r²SCAN+U+rVV10 single point, 14 runs (spin-polarised): from 8 s (15 atoms, 144 k-points, light settings) to 4.2 min (60 atoms, 48 k-points, light settings) on 16 vCPUs (Intel Xeon), summing to 11 min.", "r²SCAN+U+rVV10 search for the lowest filling of the orbitals, 2 runs (15 atoms, 9 k-points, spin-polarised, light settings): 39 to 45 s each on 4 vCPUs (Intel Xeon).", "r²SCAN+U+rVV10 relaxation (15 atoms, 100 k-points, spin-polarised, 5 steps): 28 s on 16 vCPUs (Intel Xeon).", "r²SCAN+U+rVV10 single point with band energies, 2 runs (15 atoms, 288 k-points, spin-polarised): 36 s (bands at 45 k-points) and 63 s (bands at 84 k-points) on 16 vCPUs (Intel Xeon).", "Together these used 4.1 vCPU-hours."]}}